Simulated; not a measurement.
{"formula": "V8Mn2Fe", "space_group": "C2/m", "property": "relaxed structure and formation energy", "method": {"name": "r²SCAN", "program": "dft", "known_error": "On magnetic metals in our tests, it missed measured formation enthalpies by 0.08 eV per atom and volumes by 2% on average. Its competing phases and elements may have used one too. Put on one zero, their energies agreed within 0.13 meV per atom in nine of ten, but about one magnetic run in fifty ended in another state."}, "notes": ["A learned potential took the relaxation's first steps, and DFT finished it. No distortion of lower symmetry was looked for, except any that an order of spins or orbitals brings, so the crystal may be unstable against one.", "The hull is built from a list of measured and predicted phases of these elements, in the same method. Most of those were relaxed by a learned potential and then loosely by DFT, which in a few left the potential's cell as it was.", "In our tests the cohesive energies of 22 transition metals missed by 0.4 eV per atom on average, and a compound carries its elements' errors in proportion.", "The states at the Fermi level are averaged over about 0.1 eV.", "A label such as V1 counts that element's sites, in the structure's order.", "The formation energy is relative to bcc V, antiferromagnetic δ-Mn (lower in r²SCAN than its usual form) and ferromagnetic bcc Fe.", "Our list of phases has no other structure of this formula, so none was compared.", "r²SCAN puts the magnetic metals Cr, Fe and Co too low in energy beside many of their compounds, so one that has been made can seem unstable, most of all where that element is among its competing phases. In our tests, the formation energies of CoSb, Co₂P, Zr₂Co, HfCo₂, FeGe, FeSi and Cr₃Si lay about 0.1 to 0.2 eV per atom above measured ones, but those of Pt's alloys with Cr or Fe (CrPt₃, FePt, FePt₃ and Fe₃Pt) lay about as far below.", "r²SCAN can give a metal moments that are too large, or that the real one lacks, and can choose the wrong order."], "structure": {"cell": {"a": 12.22, "b": 4.081, "c": 6.427, "beta": 121.09}, "sites": [["V", "4i", 0.0936, 0, 0.4534], ["V", "4i", 0.1808, 0, 0.9149], ["V", "4i", 0.3628, 0, 0.8143], ["V", "4i", 0.4525, 0, 0.2739], ["Mn", "4i", 0.2722, 0, 0.3656], ["Fe", "2a", 0, 0, 0]], "relaxed_in": "r²SCAN", "before_relaxation": {"source": "a calculated one from the Alexandria database", "space_group": "C2/m", "cell": {"a": 12.1, "b": 4.103, "c": 6.398, "beta": 120.63}, "sites": [["V", "4i", 0.0943, 0, 0.4524], ["V", "4i", 0.18, 0, 0.9152], ["V", "4i", 0.3629, 0, 0.8132], ["V", "4i", 0.4519, 0, 0.2738], ["Mn", "4i", 0.2728, 0, 0.3641], ["Fe", "2a", 0, 0, 0]]}}, "values": {"formation_energy_eV_per_atom": -0.094, "energy_above_hull_meV_per_atom": 21, "cohesive_energy_eV_per_atom": 4.5, "band_gap_eV": 0.0, "states_at_fermi_level_per_eV_per_atom": 0.53, "unenhanced_sommerfeld_coefficient_mJ_per_K2_per_mol_of_atoms": 1.26, "density_g_per_cm3": 6.94, "volume_Å3_per_atom": 12.47, "magnetic_order": "ferrimagnetic", "kind_of_order_is_decided_in_this_method": true, "net_moment_μB_per_formula_unit": 0.32, "dimensions_of_bonding": 3, "is_polar": false, "nearest_neighbours_Å": {"V–Mn": 2.5, "V–V": 2.5, "V–Fe": 2.52}, "neighbours": {"V1": "3 Mn (2 at 2.50 and 1 at 2.52 Å), 1 Fe at 2.52 Å and 10 V at 2.53 to 2.94 Å", "V2": "10 V at 2.50 to 2.94 Å, 3 Mn (1 at 2.51 and 2 at 2.97 Å) and 1 Fe at 2.54 Å", "V3": "3 Mn at 2.50 Å, 2 Fe at 2.52 Å and 9 V at 2.57 to 2.94 Å", "V4": "10 V at 2.50 to 2.93 Å, 2 Mn at 2.56 and 2.94 Å and 2 Fe at 2.94 Å", "Mn": "11 V (8 at 2.50 to 2.56 and 3 at 2.94 to 2.97 Å), 2 Mn at 2.90 Å and 1 Fe at 2.92 Å", "Fe": "12 V (6 at 2.52, 2 at 2.54 and 4 at 2.94 Å) and 2 Mn at 2.92 Å"}, "lowest_mixture_of_other_formulas": [{"formula": "VMn", "space_group": "Pm-3m", "share_of_atoms": 0.364, "formation_energy_eV_per_atom": -0.224, "structure_is_from": "the Materials Project"}, {"formula": "V17Fe", "space_group": "Cmmm", "share_of_atoms": 0.351, "formation_energy_eV_per_atom": -0.027, "structure_is_from": "our own calculations"}, {"formula": "V3Fe", "space_group": "P4/mmm", "share_of_atoms": 0.286, "formation_energy_eV_per_atom": -0.085, "structure_is_by_analogy": true}], "energy_above_that_mixture_meV_per_atom": 21}, "notes_on_the_results": {"notes": ["The relaxed crystal is itself among the listed phases, one from Alexandria."]}, "run_times": {"relaxation_and_ground_state": ["The learned potential PET-OMat, first guess at the structure, which DFT may not use (11 atoms): 8 s on 4 vCPUs (AMD EPYC).", "r²SCAN single point (11 atoms, 72 k-points, spin-polarised): 62 s on 4 vCPUs (AMD EPYC).", "r²SCAN single point, 66 runs (spin-polarised, light settings): from 37 s (11 atoms, 320 k-points) to 4.0 min (11 atoms, 288 k-points) on 16 vCPUs, summing to 1.7 h.", "r²SCAN relaxation, 4 runs: from 18 s (11 atoms, 288 k-points, 7 steps) to 64 s (22 atoms, 144 k-points, spin-polarised, 9 steps) on 16 vCPUs (AMD EPYC), summing to 3.0 min.", "r²SCAN single point (11 atoms, 320 k-points, light settings): 27 s on 4 vCPUs (AMD EPYC).", "r²SCAN single point, 15 runs: from 14 s (11 atoms, 320 k-points, spin-polarised, light settings) to 39 s (22 atoms, 160 k-points, spin-polarised, light settings) on 16 vCPUs, summing to 6.1 min.", "r²SCAN relaxation (22 atoms, 144 k-points, spin-polarised, 7 steps): 12 min on 16 vCPUs (AMD EPYC).", "r²SCAN single point with band energies (11 atoms, 648 k-points, bands at 414 k-points, spin-polarised): 49 s on 16 vCPUs (AMD EPYC).", "Together these used 33 vCPU-hours."]}}